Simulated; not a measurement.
{"formula": "Pd8InGe2", "space_group": "Immm", "property": "orbital make-up of the electronic states", "method": {"name": "r²SCAN, with Löwdin's projections of the states", "program": "our DFT code", "known_error": "In our tests on 61 crystals, our DFT code and VASP agreed within 0.05 eV on a centre and 1 point on a share nine times in ten, but another choice of orbitals often changes a share by 10 to 60% of itself, and typically moves a centre by 0.1 eV, or by 0.3 for an early metal's d and 0.7 for a metal's p."}, "notes": ["Our DFT code projects the states on free atoms' orbitals, made orthogonal by Löwdin's method, and our own script averages over energy, so counts and shares are approximate.", "A shell's centre is the mean energy of the middle 80% of its filled states, over all its element's atoms, and its marks are the means around their 10% and 90% points. Its count includes its share of the bonds, so a formally empty shell has one too.", "Energies are from the Fermi level, and states are counted down to −12 eV, or −17 for In 5s, In 5p, Ge 4s and Ge 4p. A shell may have gaps between its marks, so its centre is a mean and needn't be a level. Weight in a distant band can pull a mark far out, and the centre too.", "Densities of states are of both spins, and are converged to about 5%, except beside narrow peaks and in dips. Those at the Fermi level are averaged over about 0.1 eV, so beside a steep edge they take in its tail.", "The rest of the states lies in shells that aren't named, such as most elements' outer s, or in no orbital, as between the atoms. Most metals' empty p shells aren't projected on, so their neighbours' counts and shares take in part of that weight.", "These states are calculated without spin–orbit coupling, which would split In 5p."], "structure": {"cell": {"a": 3.999, "b": 7.031, "c": 12.185}, "sites": [["Pd", "4g", 0, 0.3034, 0], ["Pd", "4i", 0, 0, 0.1494], ["Pd", "8l", 0, 0.2204, 0.3343], ["In", "2b", 0, 0.5, 0.5], ["Ge", "4j", 0.5, 0, 0.3196]], "relaxed_in": "r²SCAN", "starting_structure": "a calculated one from the Alexandria database"}, "values": {"filled_shells": {"Pd 4d": {"electrons_per_atom": 9.3, "centre_eV": -2.94, "lower_mark_eV": -5.0, "upper_mark_eV": -1.2}, "In 5s": {"electrons_per_atom": 1.1, "centre_eV": -6.4, "lower_mark_eV": -7.7, "upper_mark_eV": -1.4}, "In 5p": {"electrons_per_atom": 1.9, "centre_eV": -3.77, "lower_mark_eV": -5.9, "upper_mark_eV": -1.1}, "Ge 4s": {"electrons_per_atom": 1.4, "centre_eV": -9.29, "lower_mark_eV": -10.5, "upper_mark_eV": -2.4}, "Ge 4p": {"electrons_per_atom": 2.7, "centre_eV": -4.18, "lower_mark_eV": -5.9, "upper_mark_eV": -0.8}}, "states_at_the_fermi_level_per_eV_per_atom": 0.31, "mean_states_per_eV_per_atom_in_ranges_from_the_fermi_level": {"−1.5 to 0 eV": 0.81, "−0.3 to 0 eV": 0.32, "0 to 0.3 eV": 0.28, "0 to 1.5 eV": 0.33}, "shares_at_the_fermi_level_percent": {"Pd 4d": 52, "Ge 4p": 20, "In 5p": 8, "Ge 4s": 4, "In 5s": 2, "the rest": 13}, "states_at_the_fermi_level_per_eV_per_atom_of_its_element": {"Pd 4d": 0.22, "In 5s": 0.077, "In 5p": 0.28, "Ge 4s": 0.064, "Ge 4p": 0.34}}, "ground_state": {"method": "r²SCAN", "program": "our DFT code", "energy_above_hull_meV_per_atom": 33, "magnetic_order": "none"}, "notes_on_the_results": {"notes": ["Within 1.5 eV of the Fermi level the density of states, per eV and atom and averaged over about 0.1 eV, is highest (1.70) at the lower end of that range. Within 1.5 eV of the Fermi level it is lowest (0.27) at +0.25 eV."]}, "run_times": {"this_property": ["Our DFT code, r²SCAN single point with density of states (11 atoms, 9×9×9 k-mesh, 17×17×17 k-mesh for the density of states): 69 s on 16 vCPUs (AMD EPYC)."]}}